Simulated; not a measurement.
{"formula": "Rb2HgAuI6", "space_group": "C2/m", "property": "electric field gradients and quadrupole couplings", "method": {"name": "r²SCAN+rVV10", "program": "dft", "known_error": "These runs use the DFT code's usual PAW data, as the ground state did."}, "notes": ["The gradients are for atoms at rest. Vzz is the tensor's principal value of largest size. A coupling is the size of eQVzz/h, for the isotope's tabulated quadrupole moment Q (Stone, IAEA, INDC(NDS)-0833, 2021). A site's number counts its element's sites in the structure's order.", "Spin–orbit coupling is left out, which can move the gradients at and beside Hg, Au and I. In our tests it moved some heavy elements' by next to nothing, and Bi's in Bi₂Se₃ by over half.", "We haven't compared a gradient at Hg with measurement, so the known error doesn't cover it.", "The gradients are those of the magnetic state, whose order, uneven filling of the orbitals or slight distortion can give a site a gradient or an asymmetry that the structure's symmetry forbids. Where it makes a site's atoms differ, the largest is given. An NQR line leaves out the hyperfine field of that order, which would split it.", "The remaining notes are on the crystal's structure and ground state.", "r²SCAN+rVV10 can choose the wrong magnetic order, or give one to a crystal that really has none."], "caution": "The crystal's structure or ground state is in some doubt; see the notes after the results.", "values": {"sites": {"Rb": {"Vzz_1e21_V_per_m2": -1.07, "asymmetry": 0.25, "isotope": "87Rb", "quadrupole_coupling_size_MHz": 3.44, "highest_NQR_line_MHz": 1.74}, "Hg": {"Vzz_1e21_V_per_m2": -46.5, "asymmetry": 0.17, "isotope": "201Hg", "quadrupole_coupling_size_MHz": 435, "highest_NQR_line_MHz": 218}, "Au": {"Vzz_1e21_V_per_m2": 15.9, "asymmetry": 0.03, "Vzz_axis": "at 89° to its shortest bond (to I)", "isotope": "197Au", "quadrupole_coupling_size_MHz": 210, "highest_NQR_line_MHz": 105}, "I1": {"Vzz_1e21_V_per_m2": 70.9, "asymmetry": 0.0, "isotope": "127I", "quadrupole_coupling_size_MHz": 1180, "highest_NQR_line_MHz": 354}, "I2": {"Vzz_1e21_V_per_m2": 58.5, "asymmetry": 0.11, "isotope": "127I", "quadrupole_coupling_size_MHz": 972, "highest_NQR_line_MHz": 291}}}, "structure": {"cell": {"a": 13.155, "b": 7.94, "c": 9.018, "beta": 119.3}, "sites": [["Rb", "4i", 0.2191, 0, 0.7147], ["Hg", "2a", 0, 0, 0], ["Au", "2d", 0, 0.5, 0.5], ["I", "4i", 0.2319, 0, 0.134], ["I", "8j", 0.048, 0.2563, 0.3255]], "relaxed_in": "r²SCAN+rVV10", "starting_structure": "a calculated one from the Alexandria database"}, "ground_state": {"method": "r²SCAN+rVV10", "program": "dft", "energy_above_hull_meV_per_atom": 41, "magnetic_order": "antiferromagnetic"}, "notes_on_the_results": {"notes": ["By Löwdin's projections in the DFT code, Au's d orbitals hold 9.65 electrons, and dxy + dx²−y² − (dxz + dyz)/2 − dz² is −0.23, with z along the axis of Vzz. These counts move charge from anions to cations, so they compare only between sites with like neighbours, and to about 0.03 electron. A positive imbalance makes Vzz more positive, but uneven p orbitals, which aren't counted, often outweigh it.", "The gradient at Au is less sure than the known error says. Those of linear gold(I) were 11 to 38% too small, and those of square-planar gold(III) up to 1.9 mm/s off, most of all where the measured one is near zero.", "The remaining notes are on the crystal's structure and ground state.", "The ground state's band edges weren't searched for again with spin–orbit coupling, so its gap with that may be too wide.", "In r²SCAN+rVV10, a gap as narrow as this crystal's is often half the real one, or less."]}, "run_times": {"this_property": ["r²SCAN+rVV10 single point with electric field gradients (20 atoms, 128 k-points, spin-polarised): 11 min on 16 vCPUs (Intel Xeon).", "r²SCAN+rVV10 single point (20 atoms, 128 k-points, spin-polarised): 10 min on 16 vCPUs (Intel Xeon).", "Together these used 5.6 vCPU-hours."]}}